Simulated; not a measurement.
{"formula": "Co2FeSe4", "space_group": "Cm", "property": "Bader charges", "method": {"name": "r²SCAN, with Bader's analysis of the density", "program": "our DFT code", "known_error": "In our tests on over 100 crystals, our DFT code's and VASP's mean charges of an element differed by 0.01 e in the median, and by about 0.3 e at most, in perchlorates, where our DFT code's match a calculation with all the electrons."}, "notes": ["Sites are numbered by element in the order of the structure's list, and are given only where an element's atoms differ by 0.05 e or more.", "A Bader charge is not an oxidation state: in a salt it's usually smaller, and in an alloy it also counts how the atoms share the space.", "Our own script averages the atoms' charges, and gives any maximum of the density on a bond between two like atoms of a non-metal or metalloid to those atoms.", "Electrons between the atoms, as in an electride, count as an atom's unless the density has a maximum there.", "The remaining notes are on the crystal's structure and ground state.", "Without a U, r²SCAN can turn an insulating sulfide or selenide with moments into a metal, as r²SCAN did GaV₄S₈ in our tests, though most such metals had no gap in HSE06 either.", "r²SCAN can give a metal moments that are too large, or that the real one lacks, and can choose the wrong order."], "caution": "The crystal's structure or ground state is in some doubt; see the notes after the results.", "values": {"mean_charges_e": {"Co": 0.61, "Fe": 0.98, "Se": -0.55}, "charges_of_unlike_sites_e": {"Se1": -0.55, "Se2": -0.5, "Se3": -0.58, "Se4": -0.57}, "mean_basin_volumes_Å3": {"Co": 10.8, "Fe": 10.5, "Se": 22.5}}, "structure": {"cell": {"a": 12.481, "b": 3.649, "c": 6.19, "beta": 120.09}, "sites": [["Co", "2a", 0, 0, 0], ["Co", "2a", 0.2754, 0, 0.2854], ["Fe", "2a", 0.5104, 0, 0.5561], ["Se", "2a", 0.1367, 0, 0.8392], ["Se", "2a", 0.3765, 0, 0.7452], ["Se", "2a", 0.6213, 0, 0.2934], ["Se", "2a", 0.8922, 0, 0.2405]], "relaxed_in": "r²SCAN", "starting_structure": "a calculated one from the Alexandria database"}, "ground_state": {"method": "r²SCAN", "program": "our DFT code", "energy_above_hull_meV_per_atom": 93, "magnetic_order": "antiferromagnetic"}, "notes_on_the_results": {"notes": ["The remaining notes are on the crystal's structure and ground state.", "Another structure of this formula, one from the Materials Project in space group C2/m, lies 28 meV per atom below the crystal.", "In its magnetic order, a distortion strains the crystal by up to 1.5% and shifts atoms by up to 0.05 Å, which is averaged out in the structure that is given."]}, "run_times": {"this_property": ["Our DFT code, r²SCAN single point with Bader charges (14 atoms, 384 k-points, spin-polarised): 6.6 min on 16 vCPUs (Intel Xeon)."]}}